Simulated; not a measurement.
{"formula": "Ca4Pd2Ag5", "space_group": "P2/m", "property": "plasma frequency and Fermi velocity", "method": {"name": "r²SCAN", "program": "The DFT code and BoltzTraP2 26.3.1", "known_error": "In our tests on 28 metals, its plasma frequencies missed the measured ones by 13% in the median and were mostly too high, most of all in the magnets Fe and FeSn, at 1.7 and 2.6 times the measured."}, "notes": ["BoltzTraP2 interpolated the bands from 1666 irreducible k-points. The sums over the Fermi surface are at 300 K, without spin–orbit coupling. The plasma frequency is Drude's, unscreened. All electrons are taken to have one mean free path λ, which isn't calculated. Correlations that make electrons heavier are left out."], "values": {"plasma_frequency_eV": 4.87, "rms_fermi_velocity_1e5_m_per_s": 7.98, "resistivity_times_mean_free_path_1e-16_ohm_m2": 17.2, "lowest_plasma_frequency_eV": 4.45, "highest_plasma_frequency_eV": 5.41, "resistivity_times_mean_free_path_along_best_axis_1e-16_ohm_m2": 13.9, "resistivity_times_mean_free_path_along_worst_axis_1e-16_ohm_m2": 22.3}, "structure": {"cell": {"a": 7.217, "b": 4.093, "c": 8.533, "beta": 94.76}, "sites": [["Ca", "2m", 0.269, 0, 0.5842], ["Ca", "2m", 0.2846, 0, 0.1358], ["Pd", "2n", 0.4121, 0.5, 0.3575], ["Ag", "1b", 0, 0.5, 0], ["Ag", "2n", 0.0299, 0.5, 0.3315], ["Ag", "2n", 0.3452, 0.5, 0.8694]], "relaxed_in": "r²SCAN", "starting_structure": "a calculated one from the Alexandria database"}, "ground_state": {"method": "r²SCAN", "program": "dft", "energy_above_hull_meV_per_atom": 51, "magnetic_order": "none"}, "notes_on_the_results": {"notes": ["The plasma frequency is 5.41 eV at 24° from the normal to the bc plane, 4.69 at 15° from [10−1] and 4.45 along b, with a root mean square of 4.87. On their own k-mesh, these sums have 0.33 states per eV and atom at the Fermi level.", "The resistivity times λ is 13.9 × 10⁻¹⁶ Ω m² at 20° from the normal to the bc plane, 17.6 at 18° from [10−1] and 22.3 along b, with a harmonic mean of 17.2."]}, "run_times": {"this_property": ["r²SCAN single point with band energies, 8 runs (11 atoms, 192 k-points): from 13 s (bands at 88 k-points) to 33 s (bands at 833 k-points) on 16 vCPUs, summing to 3.2 min.", "BoltzTraP2, band interpolation and Boltzmann transport, 4 runs (11 atoms, 6 bands): from 7 s (88 irreducible k-points) to 18 s (1,666 irreducible k-points) on 4 vCPUs (AMD EPYC), summing to 41 s.", "Together these used 54 vCPU-minutes."]}}